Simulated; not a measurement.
{"formula": "C20H17N3", "space_group": "P2_1", "property": "refractive index and optical absorption", "method": {"name": "r²SCAN+rVV10 by independent particles, moved to HSE06's gap, without excitons, local fields, phonons or spin–orbit coupling", "program": "dft", "known_error": "In our tests on three crystals of molecules or rare-gas atoms the refractive index was 6 to 9% too high, partly because their relaxed cells are denser than the measured ones."}, "notes": ["Local fields, which are strong in a molecule or a molecular ion, would lower the index most along its bonds, and can halve the birefringence.", "The onsets rest on HSE06's gap, which is too narrow in such crystals, and leave out excitons, which lower a real edge and so take back much of that error, or reverse it. In our two tests, that gap lay 0.3 and 0.4 eV above the measured edge of absorption.", "Coordinates of k are in the reciprocal axes of the conventional cell."], "caution": "Some of these results are doubtful; see the notes after them.", "values": {"refractive_index_at_long_wavelengths": 1.98, "electronic_permittivity": 3.93, "refractive_index_at_589_nm": 2.33, "refractive_index_at_589_nm_by_polarisation": {"along b": 1.64, "at 27° from a": 2.25, "at 29° from c": 2.91}, "birefringence_at_long_wavelengths": 0.583, "birefringence_at_589_nm": 1.273, "abbe_number": null, "onset_of_direct_absorption_at_1_per_μm_eV": 2.28, "onset_above_band_gap_eV": 0.01, "onset_of_direct_absorption_at_10_per_μm_eV": 2.31, "direct_absorption_at_589_nm_per_μm": 0, "efficiency_of_an_ideal_solar_cell_0.5_μm_thick_by_direct_absorption_percent": 15.2}, "structure": {"cell": {"a": 10.008, "b": 6.862, "c": 10.301, "beta": 91.29}, "sites": [["C", "2a", 0.0117, 0, 0.2679], ["C", "2a", 0.0112, 0.0401, 0.5063], ["C", "2a", 0.0186, 0.9892, 0.7472], ["C", "2a", 0.0808, 0.0497, 0.3855], ["C", "2a", 0.0827, 0.993, 0.1517], ["C", "2a", 0.0795, 0.0167, 0.6262], ["C", "2a", 0.1329, 0.5457, 0.5038], ["C", "2a", 0.192, 0.4052, 0.8548], ["C", "2a", 0.1973, 0.4949, 0.6239], ["C", "2a", 0.2159, 0.0423, 0.1501], ["C", "2a", 0.214, 0.5982, 0.399], ["C", "2a", 0.2157, 0.1076, 0.3781], ["C", "2a", 0.2192, 0.9958, 0.6451], ["C", "2a", 0.2412, 0.5859, 0.9278], ["C", "2a", 0.2828, 0.105, 0.2631], ["C", "2a", 0.3253, 0.5371, 0.0487], ["C", "2a", 0.3378, 0.4796, 0.6291], ["C", "2a", 0.351, 0.5869, 0.4072], ["C", "2a", 0.4126, 0.5215, 0.5222], ["C", "2a", 0.4501, 0.4195, 0.0193], ["H", "2a", 0.033, 0.9575, 0.0608], ["H", "2a", 0.1238, 0.3204, 0.9134], ["H", "2a", 0.1544, 0.6726, 0.9545], ["H", "2a", 0.1678, 0.6518, 0.3102], ["H", "2a", 0.2666, 0.0378, 0.0582], ["H", "2a", 0.2666, 0.1622, 0.4641], ["H", "2a", 0.264, 0.458, 0.1177], ["H", "2a", 0.2731, 0.3068, 0.8309], ["H", "2a", 0.2997, 0.6756, 0.8617], ["H", "2a", 0.3538, 0.6742, 0.0961], ["H", "2a", 0.3853, 0.1563, 0.2605], ["H", "2a", 0.389, 0.437, 0.718], ["H", "2a", 0.4113, 0.6263, 0.3253], ["H", "2a", 0.4253, 0.2713, 0.9888], ["H", "2a", 0.4828, 0.9092, 0.8957], ["H", "2a", 0.4798, 0.0058, 0.4723], ["H", "2a", 0.5056, 0.4862, 0.9405], ["N", "2a", 0.0183, 0.4636, 0.1481], ["N", "2a", 0.123, 0.4583, 0.7323], ["N", "2a", 0.331, 0.9769, 0.6757]], "relaxed_in": "r²SCAN+rVV10", "starting_structure": "a measured one from the Crystallography Open Database"}, "ground_state": {"method": "r²SCAN+rVV10", "program": "dft", "energy_above_hull_meV_per_atom": 197, "magnetic_order": "none"}, "notes_on_the_results": {"notes": ["Every transition is moved up by 0.53 eV, which makes the least direct gap 2.28 eV, as in HSE06. That is also its band gap, to within 0.02 eV.", "The transition across r²SCAN+rVV10's least direct gap, at the zone-boundary point k = (0, 0, 0.5), is weak: its Kane energy 2|p|²/m is 0.70 eV, as a mean over polarisations. The first transition at that point whose mean Kane energy is 1 eV or more lies 1.78 eV higher. But absorption is strong just above that gap, so the transition across the least direct gap doesn't describe the edge.", "Some polarisation reaches 1 per μm at 2.28 eV, but from 3.19 to 3.40 eV none does, and only at 3.58 eV do they all. The first polarisation lies at 28° from c and the last at 29° from a, 88° apart. In between, the strongest absorption falls back to 0.00 per μm, at 3.22 eV.", "Up to 9 eV, the mean ε₂, smoothed by 0.1 eV, has 8 peaks, of which the lowest in energy and the most prominent are 3.3 at 2.4 eV, 6.0 at 4.1 eV, 2.9 at 5.8 eV and 1.7 at 7.2 eV.", "The mean index doesn't rise from 656 nm to 486, where it is 2.18 and 1.97, so it has no Abbe number.", "Sunlight (AM1.5G) offers 9.4 mA/cm² above the band gap of 2.27 eV, of which a film 500 nm thick on a mirror, with no reflection at its front, absorbs 8.4. With only the radiative loss of a perfect absorber with that gap, a film's efficiency would be 15.2%.", "A weaker band lies below the main absorption, and the onset at 1 per μm may be either's.", "The remaining notes are on the crystal's structure and ground state.", "In our tests on crystals of molecules, so narrow a gap in r²SCAN+rVV10 was typically 25 to 40% narrower than HSE06's, which may itself be too narrow."]}, "run_times": {"this_property": ["HSE06 single point with band energies (80 atoms, 18 k-points, bands at 7 k-points): 62 s on 32 vCPUs (Intel Xeon).", "r²SCAN+rVV10 single point with independent-particle optics (80 atoms, 24 k-points, 12-point k-mesh for the optics, 292 bands, k·p interpolation between the k-points): 50 s on 16 vCPUs (Intel Xeon).", "r²SCAN+rVV10 single point with independent-particle optics (80 atoms, 24 k-points, 1 k-point for the optics, 101 empty bands): 46 s on 16 vCPUs (Intel Xeon).", "Together these used 59 vCPU-minutes."]}}